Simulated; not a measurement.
{"formula": "C26H30O19", "space_group": "C2", "property": "orbital make-up of the electronic states", "method": {"name": "r²SCAN+rVV10, with Löwdin's projections of the states", "program": "our DFT code", "known_error": "In our tests on 61 crystals, our DFT code and VASP agreed within 0.05 eV on a centre and 1 point on a share nine times in ten, but another choice of orbitals often changes a share by 10 to 60% of itself, and typically moves a centre by 0.1 eV, or by 0.3 for an early metal's d and 0.7 for a metal's p."}, "notes": ["Our DFT code projects the states on free atoms' orbitals, made orthogonal by Löwdin's method, and our own script averages over energy, so counts and shares are approximate.", "A shell's centre is the mean energy of the middle 80% of its filled states, over all its element's atoms, and its marks are the means around their 10% and 90% points. Its count includes its share of the bonds, so a formally empty shell has one too.", "Energies are from the valence-band top, and states are counted down to −12 eV. A shell may have gaps between its marks, so its centre is a mean and needn't be a level. Weight in a distant band can pull a mark far out, and the centre too.", "The shares of the highest filled and the lowest empty state are means over any states that are degenerate with them. Those within 0.3 eV can differ, since a flatter band nearby can outweigh that state.", "The rest of the states lies in shells that aren't named, such as most elements' outer s, or in no orbital, as between the atoms.", "The remaining notes are on the crystal's structure and ground state.", "In a crystal of molecules, the gap in r²SCAN+rVV10 was typically 35 to 45% narrower than by G₀W₀ in our tests."], "caution": "Some of these results are doubtful; see the notes after them.", "values": {"filled_shells": {"C 2p": {"electrons_per_atom": 2.5, "centre_eV": -5.8, "lower_mark_eV": -9.8, "upper_mark_eV": -1.4}, "H 1s": {"electrons_per_atom": 0.5, "centre_eV": -6.35, "lower_mark_eV": -10.2, "upper_mark_eV": -2.3}, "O 2p": {"electrons_per_atom": 4.6, "centre_eV": -4.65, "lower_mark_eV": -9.1, "upper_mark_eV": -1.5}}, "shares_within_0.3_eV_of_the_valence_band_top_percent": {"C 2p": 60, "O 2p": 37, "H 1s": 1, "the rest": 2}, "shares_within_0.3_eV_of_the_conduction_band_bottom_percent": {"C 2p": 71, "O 2p": 24, "H 1s": 1, "the rest": 4}, "shares_of_the_highest_filled_state_percent": {"C 2p": 56, "O 2p": 41, "H 1s": 1, "the rest": 2}, "shares_of_the_lowest_empty_state_percent": {"C 2p": 70, "O 2p": 25, "H 1s": 1, "the rest": 3}}, "structure": {"cell": {"a": 8.016, "b": 11.472, "c": 13.734, "beta": 96.15}, "sites": [["C", "4c", 0.011, 0, 0.2809], ["C", "4c", 0.0102, 0.7991, 0.3421], ["C", "4c", 0.0189, 0.8748, 0.2528], ["C", "4c", 0.0316, 0.2351, 0.3365], ["C", "4c", 0.0329, 0.672, 0.3169], ["C", "4c", 0.0481, 0.2023, 0.7556], ["C", "4c", 0.0564, 0.0851, 0.7836], ["C", "4c", 0.0884, 0.0329, 0.3734], ["C", "4c", 0.084, 0.6386, 0.7744], ["C", "4c", 0.0999, 0.1505, 0.401], ["C", "4c", 0.0939, 0.7296, 0.8559], ["C", "4c", 0.1661, 0.9441, 0.4398], ["C", "4c", 0.2413, 0.7065, 0.9315], ["H", "4c", 0.0045, 0.4915, 0.9413], ["H", "4c", 0.0233, 0.73, 0.1092], ["H", "4c", 0.0278, 0.4708, 0.7671], ["H", "4c", 0.0926, 0.5776, 0.4353], ["H", "4c", 0.1108, 0.8122, 0.6292], ["H", "4c", 0.1108, 0.3745, 0.4104], ["H", "4c", 0.1366, 0.8577, 0.2207], ["H", "4c", 0.1632, 0.6588, 0.3012], ["H", "4c", 0.1423, 0.9781, 0.8813], ["H", "4c", 0.1635, 0.2601, 0.8798], ["H", "4c", 0.1638, 0.175, 0.4715], ["H", "4c", 0.1426, 0.2093, 0.1036], ["H", "4c", 0.1704, 0.3505, 0.0035], ["H", "4c", 0.2095, 0.6273, 0.7508], ["H", "4c", 0.2303, 0.6199, 0.9628], ["O", "2a", 0, 0.4435, 0], ["O", "4c", 0.0077, 0.5984, 0.6072], ["O", "4c", 0.0334, 0.3509, 0.3533], ["O", "4c", 0.0304, 0.533, 0.8155], ["O", "4c", 0.1108, 0.2877, 0.8149], ["O", "4c", 0.1193, 0.8432, 0.8166], ["O", "4c", 0.1286, 0.0628, 0.8757], ["O", "4c", 0.1408, 0.8307, 0.4184], ["O", "4c", 0.2447, 0.4658, 0.484], ["O", "4c", 0.2522, 0.2897, 0.9913]], "relaxed_in": "r²SCAN+rVV10", "starting_structure": "a measured one from the Crystallography Open Database"}, "ground_state": {"method": "r²SCAN+rVV10", "program": "our DFT code", "energy_above_hull_meV_per_atom": 209, "magnetic_order": "none"}, "notes_on_the_results": {"notes": ["What a shell has below the lowest energy that is counted, as in the 2s bands of N, O and F, is left out, so its count can be short. That limit may run through a band here, so the marks and centres of H 1s may depend on it.", "The remaining notes are on the crystal's structure and ground state.", "Its volume ends 5% smaller than in the measured structure from which it began. The calculation leaves out thermal and zero-point expansion."]}, "run_times": {"this_property": ["Our DFT code, r²SCAN+rVV10 single point with density of states (75 atoms, 48 k-points, 324-point k-mesh for the density of states): 3.1 min on 16 vCPUs (AMD EPYC)."]}}